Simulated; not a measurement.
{"formula": "YPdSb", "space_group": "F-43m", "property": "self-trapping of a carrier as a small polaron", "of": {"carrier": "hole"}, "method": {"name": "r²SCAN supercell at one k-point, searched from several distortions in PBEsol, with the carrier's self-interaction avoided by taking its energy from an orbital of the distorted, neutral cell and its forces from a run with a twentieth of it", "program": "VASP 6.6.1, with our DFT code for the permittivities", "known_error": "In 34 cases in oxides and halides, of which only three were free holes, it agreed with measurement on whether a carrier traps itself."}, "notes": ["A starting distortion around a single atom was calculated for Y, Pd and Sb. Much of the valence-band top lies on Pd.", "The values leave out spin–orbit coupling."], "caution": "The crystal's structure or ground state is in some doubt; see the notes after the results.", "values": {"trapping_energy_eV": 0.0}, "structure": {"cell": {"a": 6.575}, "sites": [["Y", "4a", 0, 0, 0], ["Pd", "4c", 0.25, 0.25, 0.25], ["Sb", "4b", 0.5, 0.5, 0.5]], "relaxed_in": "r²SCAN", "starting_structure": "a calculated one from the Materials Project"}, "ground_state": {"method": "r²SCAN", "program": "our DFT code", "energy_above_hull_meV_per_atom": 0, "magnetic_order": "none"}, "notes_on_the_results": {"notes": ["The supercell has 48 atoms, and its images lie 11.4 Å apart. In that cell, at one mean-value k-point, away from Γ, VASP relaxed three starting distortions with PBEsol, in which none bound the hole, and then the likeliest of them with r²SCAN. In r²SCAN, at that k-point, the undistorted cell's highest filled orbital is 40% on Y, 35% on Pd and 24% on Sb, counting only what lies within spheres about the atoms.", "No self-trapped hole was found. From the likeliest starting structure it spread too far to count as localised in both functionals, even when the forces that it exerts on the atoms were artificially increased. So the trapping energy is given as 0. A large polaron, wider than the cell, isn't ruled out.", "The remaining notes are on the crystal's structure and ground state.", "Without spin–orbit coupling, a narrow gap in r²SCAN of a compound of Sb, Te, Hg or Tl can be too wide as well as too narrow."]}, "run_times": {"this_property": ["Our DFT code, r²SCAN single point (3 atoms, 5×5×5 k-mesh): 2 s on 4 vCPUs (AMD EPYC 9R45).", "Our DFT code, r²SCAN DFPT Γ-point phonons, permittivity and Born charges with their ground state (3 atoms, 7×7×7 k-mesh, further k-points of its own for the field's response): 26 s on 4 vCPUs (AMD EPYC)."]}}